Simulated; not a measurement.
{"formula": "ZrRh2Pt", "space_group": "P4/mmm", "property": "relaxed structure and formation energy", "method": {"name": "r²SCAN", "program": "dft", "known_error": "On alloys and other crystals with few anions or none in our tests, it missed measured formation enthalpies by 0.05 eV per atom and volumes by 1.5% on average. Its competing phases and elements may have used any of our builds. Put on one zero, their energies agreed within 0.13 meV per atom in nine of ten, but about one magnetic run in fifty ended in another state."}, "notes": ["A learned potential took the relaxation's first steps, and DFT finished it. No distortion of lower symmetry was looked for, except any that an order of spins or orbitals brings, so the crystal may be unstable against one.", "The values with spin–orbit coupling rest on a further run, with no atom moved. All the others leave it out.", "The hull is built from a list of measured and predicted phases of these elements, in the same method. Most of those were relaxed by a learned potential and then loosely by DFT, which in a few left the potential's cell as it was.", "In our tests the cohesive energies of 22 transition metals missed by 0.4 eV per atom on average, and a compound carries its elements' errors in proportion.", "The states at the Fermi level are averaged over about 0.1 eV.", "The formation energy is relative to ω-Zr (lower in r²SCAN than its usual form), fcc Rh and fcc Pt.", "Our list of phases has no other structure of this formula, so none was compared."], "structure": {"cell": {"a": 3.986, "c": 3.896}, "sites": [["Zr", "1a", 0, 0, 0], ["Rh", "2e", 0, 0.5, 0.5], ["Pt", "1c", 0.5, 0.5, 0]], "relaxed_in": "r²SCAN", "before_relaxation": {"source": "a calculated one from the Alexandria database", "space_group": "P4/mmm", "cell": {"a": 4.015, "c": 3.939}, "sites": [["Zr", "1a", 0, 0, 0], ["Rh", "2e", 0, 0.5, 0.5], ["Pt", "1c", 0.5, 0.5, 0]]}}, "values": {"formation_energy_eV_per_atom": -0.912, "energy_above_hull_meV_per_atom": 0, "cohesive_energy_eV_per_atom": 6.47, "band_gap_eV": 0.0, "states_at_fermi_level_per_eV_per_atom": 0.62, "unenhanced_sommerfeld_coefficient_mJ_per_K2_per_mol_of_atoms": 1.46, "density_g_per_cm3": 13.2, "volume_Å3_per_atom": 15.47, "magnetic_order": "none", "formation_energy_with_spin_orbit_eV_per_atom": -0.906, "band_gap_with_spin_orbit_eV": 0.0, "states_at_fermi_level_with_spin_orbit_per_eV_per_atom": 0.6, "dimensions_of_bonding": 3, "is_polar": false, "nearest_neighbours_Å": {"Rh–Pt": 2.79, "Zr–Rh": 2.79}, "neighbours": {"Zr": "8 Rh at 2.79 Å and 4 Pt at 2.82 Å [cuboctahedron]", "Rh": "4 Zr at 2.79 Å, 4 Pt at 2.79 Å and 4 Rh at 2.82 Å [cuboctahedron]", "Pt": "8 Rh at 2.79 Å and 4 Zr at 2.82 Å [cuboctahedron]"}, "shortest_distances_of_other_pairs_Å": {"Zr–Zr": 3.9, "Pt–Pt": 3.9}, "lowest_mixture_of_other_formulas": [{"formula": "Zr2Rh5Pt", "space_group": "Pbam", "share_of_atoms": 0.5, "formation_energy_eV_per_atom": -0.828, "structure_is_by_analogy": true}, {"formula": "Zr2Rh3Pt3", "space_group": "Pmmm", "share_of_atoms": 0.5, "formation_energy_eV_per_atom": -0.975, "structure_is_from": "OQMD"}], "energy_above_that_mixture_meV_per_atom": -10}, "notes_on_the_results": {"notes": ["The relaxed crystal is itself among the listed phases, one from Alexandria.", "No lower state came from starting with parallel or opposed spins."]}, "run_times": {"relaxation_and_ground_state": ["The learned potential PET-MAD, first guess at the structure, which DFT may not use (4 atoms): 14 s on 4 vCPUs (AMD EPYC).", "r²SCAN single point, 13 runs: from 6 s (4 atoms, 128 k-points, spin-polarised) to 16 s (8 atoms, 294 k-points, spin-polarised, light settings) on 4 vCPUs (AMD EPYC), summing to 2.1 min.", "r²SCAN relaxation (4 atoms, 588 k-points, 4 steps): 10 s on 4 vCPUs (AMD EPYC).", "r²SCAN relaxation (4 atoms, 3,380 k-points, 4 steps): 10 s on 16 vCPUs (AMD EPYC).", "r²SCAN single point with band energies (4 atoms, 686 k-points, bands at 307 k-points): 12 s on 4 vCPUs (AMD EPYC).", "r²SCAN single point with density of states (4 atoms, 2,304 k-points): 16 s on 4 vCPUs (AMD EPYC).", "r²SCAN+SOC single point with density of states (4 atoms, 2,304 k-points): 17 s on 16 vCPUs (AMD EPYC).", "Together these used 19 vCPU-minutes."]}}